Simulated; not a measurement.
{"series": "Ions by the loss of Br from ZrCl₃₋ₙBrₙ, in the gas", "what_changes": "the number of Cl ligands that Br replaces, n", "about": "These values are gathered from the members' own records, and the series may have further members that aren't given here. A pair of members is compared in the methods that have both. The methods disagree on it if two put it in opposite orders, each by more than any stated margin, and it's otherwise too close to tell if one is within that margin. Signs are counted likewise. A percentage is null where the mean size is within the margin. Agreement between methods doesn't show that they're right.", "quantities": [{"quantity": "the threshold at 0 K of dissociative attachment, with the electron on what is lost, in eV", "methods_and_checks": ["A threshold is the least energy that an electron has to bring for the parts at rest, with no barrier or resonance calculated, and a negative one means that the step gives out energy. Single points in PySCF, in a triple-zeta basis with diffuse functions (quadruple zeta for CCSD(T)), on ωB97X-D3(BJ) structures, with a shared spin–orbit shift and, unless the value is vertical, zero-point energy. A member may never have been made. Each ion has the lowest form that any start reached. Other isomers weren't searched for, and may lie lower. Thresholds of attachment aren't checked against measurements."], "members": [{"member": "e⁻ + ZrCl2Br → ZrCl2 + Br⁻", "ωB97M-V": 1.28, "PBE0-D3(BJ)": 1.3, "r²SCAN-D4": 1.32, "B2GP-PLYP-D3(BJ)": 1.42, "CCSD(T)": 1.34}, {"member": "e⁻ + ZrClBr2 → ZrClBr + Br⁻", "ωB97M-V": 1.27, "PBE0-D3(BJ)": 1.29, "r²SCAN-D4": 1.31, "B2GP-PLYP-D3(BJ)": 1.41, "CCSD(T)": 1.33}, {"member": "e⁻ + ZrBr3 → ZrBr2 + Br⁻", "ωB97M-V": 1.25, "PBE0-D3(BJ)": 1.28, "r²SCAN-D4": 1.29, "B2GP-PLYP-D3(BJ)": 1.41, "CCSD(T)": 1.31}], "agreement": {"margin": 0.05, "all methods": {"on_each_member's_sign": {"agree": 3, "disagree": 0}, "on_each_pair's_order": {"agree": 0, "disagree": 0, "too_close_to_tell": 3}}, "PBE0-D3(BJ) against ωB97M-V": {"on_each_member's_sign": {"agree": 3, "disagree": 0}, "on_each_pair's_order": {"agree": 0, "disagree": 0, "too_close_to_tell": 3}, "mean_difference": 0.0233, "mean_absolute_difference_as_percent_of_the_mean_size": 1.8, "mean_absolute_difference_in_changes_between_members_as_percent_of_their_mean_size": null}, "r²SCAN-D4 against ωB97M-V": {"on_each_member's_sign": {"agree": 3, "disagree": 0}, "on_each_pair's_order": {"agree": 0, "disagree": 0, "too_close_to_tell": 3}, "mean_difference": 0.04, "mean_absolute_difference_as_percent_of_the_mean_size": 3.2, "mean_absolute_difference_in_changes_between_members_as_percent_of_their_mean_size": null}, "B2GP-PLYP-D3(BJ) against ωB97M-V": {"on_each_member's_sign": {"agree": 3, "disagree": 0}, "on_each_pair's_order": {"agree": 0, "disagree": 0, "too_close_to_tell": 3}, "mean_difference": 0.147, "mean_absolute_difference_as_percent_of_the_mean_size": 11.6, "mean_absolute_difference_in_changes_between_members_as_percent_of_their_mean_size": null}, "CCSD(T) against ωB97M-V": {"on_each_member's_sign": {"agree": 3, "disagree": 0}, "on_each_pair's_order": {"agree": 0, "disagree": 0, "too_close_to_tell": 3}, "mean_difference": 0.06, "mean_absolute_difference_as_percent_of_the_mean_size": 4.7, "mean_absolute_difference_in_changes_between_members_as_percent_of_their_mean_size": null}}}, {"quantity": "the threshold at 0 K of dissociative ionisation, in eV", "methods_and_checks": ["A threshold is the least energy that an electron has to bring for the parts at rest, with no barrier or resonance calculated, and a negative one means that the step gives out energy. Single points in PySCF, in a triple-zeta basis with diffuse functions (quadruple zeta for CCSD(T)), on ωB97X-D3(BJ) structures, with a shared spin–orbit shift and, unless the value is vertical, zero-point energy. A member may never have been made. Each ion has the lowest form that any start reached. Other isomers weren't searched for, and may lie lower. The check that follows covers only the members that are marked as within it. On 16 measured thresholds of dissociative ionisation (of halomethanes, three hydrides and three carbonyls), ωB97M-V is off by a mean of 0.25 eV (2.1%), which passes the limit of 3% that was set beforehand, as do its trends."], "members": [{"member": "e⁻ + ZrCl2Br → ZrCl2⁺ + Br + 2 e⁻", "ωB97M-V": 11.72, "PBE0-D3(BJ)": 11.78, "r²SCAN-D4": 11.85, "B2GP-PLYP-D3(BJ)": 11.89, "CCSD(T)": 11.86}, {"member": "e⁻ + ZrClBr2 → ZrClBr⁺ + Br + 2 e⁻", "ωB97M-V": 11.67, "PBE0-D3(BJ)": 11.72, "r²SCAN-D4": 11.78, "B2GP-PLYP-D3(BJ)": 11.82, "CCSD(T)": 11.8}, {"member": "e⁻ + ZrBr3 → ZrBr2⁺ + Br + 2 e⁻", "ωB97M-V": 11.63, "PBE0-D3(BJ)": 11.66, "r²SCAN-D4": 11.72, "B2GP-PLYP-D3(BJ)": 11.75, "CCSD(T)": 11.75}], "agreement": {"margin": 0.05, "all methods": {"on_each_member's_sign": {"agree": 3, "disagree": 0}, "on_each_pair's_order": {"agree": 1, "disagree": 0, "too_close_to_tell": 2}}, "PBE0-D3(BJ) against ωB97M-V": {"on_each_member's_sign": {"agree": 3, "disagree": 0}, "on_each_pair's_order": {"agree": 1, "disagree": 0, "too_close_to_tell": 2}, "mean_difference": 0.0467, "mean_absolute_difference_as_percent_of_the_mean_size": 0.4, "mean_absolute_difference_in_changes_between_members_as_percent_of_their_mean_size": 33.3}, "r²SCAN-D4 against ωB97M-V": {"on_each_member's_sign": {"agree": 3, "disagree": 0}, "on_each_pair's_order": {"agree": 1, "disagree": 0, "too_close_to_tell": 2}, "mean_difference": 0.11, "mean_absolute_difference_as_percent_of_the_mean_size": 0.9, "mean_absolute_difference_in_changes_between_members_as_percent_of_their_mean_size": 44.4}, "B2GP-PLYP-D3(BJ) against ωB97M-V": {"on_each_member's_sign": {"agree": 3, "disagree": 0}, "on_each_pair's_order": {"agree": 1, "disagree": 0, "too_close_to_tell": 2}, "mean_difference": 0.147, "mean_absolute_difference_as_percent_of_the_mean_size": 1.3, "mean_absolute_difference_in_changes_between_members_as_percent_of_their_mean_size": 55.6}, "CCSD(T) against ωB97M-V": {"on_each_member's_sign": {"agree": 3, "disagree": 0}, "on_each_pair's_order": {"agree": 1, "disagree": 0, "too_close_to_tell": 2}, "mean_difference": 0.13, "mean_absolute_difference_as_percent_of_the_mean_size": 1.1, "mean_absolute_difference_in_changes_between_members_as_percent_of_their_mean_size": 22.2}}}, {"quantity": "the threshold at 0 K of dissociative attachment, with the electron on what remains, in eV", "methods_and_checks": ["A threshold is the least energy that an electron has to bring for the parts at rest, with no barrier or resonance calculated, and a negative one means that the step gives out energy. Single points in PySCF, in a triple-zeta basis with diffuse functions (quadruple zeta for CCSD(T)), on ωB97X-D3(BJ) structures, with a shared spin–orbit shift and, unless the value is vertical, zero-point energy. A member may never have been made. Each ion has the lowest form that any start reached. Other isomers weren't searched for, and may lie lower. Thresholds of attachment aren't checked against measurements."], "members": [{"member": "e⁻ + ZrCl2Br → ZrCl2⁻ + Br", "ωB97M-V": 2.96, "PBE0-D3(BJ)": 3.29, "r²SCAN-D4": 3.32, "B2GP-PLYP-D3(BJ)": 3.19, "CCSD(T)": 3.02}, {"member": "e⁻ + ZrClBr2 → ZrClBr⁻ + Br", "note": "The methods disagree on the spin of ZrClBr⁻: the quartet is lower in PBE0-D3(BJ), by up to 0.02 eV. The relaxed ZrClBr⁻ is taken as the doublet in every method.", "ωB97M-V": 2.9, "PBE0-D3(BJ)": 3.25, "r²SCAN-D4": 3.26, "B2GP-PLYP-D3(BJ)": 3.15, "CCSD(T)": 2.97}, {"member": "e⁻ + ZrBr3 → ZrBr2⁻ + Br", "note": "The methods disagree on the spin of ZrBr2⁻: the quartet is lower in PBE0-D3(BJ) and r²SCAN-D4, by up to 0.22 eV. The relaxed ZrBr2⁻ is taken as the doublet in every method.", "ωB97M-V": 2.84, "PBE0-D3(BJ)": 3.2, "r²SCAN-D4": 3.43, "B2GP-PLYP-D3(BJ)": 3.11, "CCSD(T)": 2.92}], "agreement": {"margin": 0.05, "all methods": {"on_each_member's_sign": {"agree": 3, "disagree": 0}, "on_each_pair's_order": {"agree": 0, "disagree": 2, "too_close_to_tell": 1}}, "PBE0-D3(BJ) against ωB97M-V": {"on_each_member's_sign": {"agree": 3, "disagree": 0}, "on_each_pair's_order": {"agree": 1, "disagree": 0, "too_close_to_tell": 2}, "mean_difference": 0.347, "mean_absolute_difference_as_percent_of_the_mean_size": 12.0, "mean_absolute_difference_in_changes_between_members_as_percent_of_their_mean_size": 25.0}, "r²SCAN-D4 against ωB97M-V": {"on_each_member's_sign": {"agree": 3, "disagree": 0}, "on_each_pair's_order": {"agree": 1, "disagree": 2}, "mean_difference": 0.437, "mean_absolute_difference_as_percent_of_the_mean_size": 15.1, "mean_absolute_difference_in_changes_between_members_as_percent_of_their_mean_size": 191.7}, "B2GP-PLYP-D3(BJ) against ωB97M-V": {"on_each_member's_sign": {"agree": 3, "disagree": 0}, "on_each_pair's_order": {"agree": 1, "disagree": 0, "too_close_to_tell": 2}, "mean_difference": 0.25, "mean_absolute_difference_as_percent_of_the_mean_size": 8.6, "mean_absolute_difference_in_changes_between_members_as_percent_of_their_mean_size": 33.3}, "CCSD(T) against ωB97M-V": {"on_each_member's_sign": {"agree": 3, "disagree": 0}, "on_each_pair's_order": {"agree": 1, "disagree": 0, "too_close_to_tell": 2}, "mean_difference": 0.07, "mean_absolute_difference_as_percent_of_the_mean_size": 2.4, "mean_absolute_difference_in_changes_between_members_as_percent_of_their_mean_size": 16.7}}}]}